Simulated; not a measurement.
{"material": "Cr(110) on ThO₂(110) (fluorite structure)", "family": "metal films on oxides and halides", "design": {"metal": "Cr(110)", "substrate": "ThO2(110)"}, "interface": "Cr(110) on ThO₂(110) (fluorite structure)", "metal_structure": "bcc", "model": "A clean film on a clean face, at 0 K. It is strained to a common cell with at least six of its atoms to a layer, and never to a smaller one or a multiple of that, even where the two lattices match, so it usually meets the face at many different sites. The work of adhesion is the work to part them, or twice the metal's surface energy if that is less. The contact angle follows from it by the Young–Dupré equation.", "method": "r²SCAN+rVV10 with PAW at 450 eV, in our DFT code. The learned potential PET-MAD searched for the face's reconstruction and the film's placing, and DFT relaxed the lowest that it found, with the ceramic's lower half held and the film's outer layers rigid. There is no dipole correction. Each material's crystal and surface energy, and an insulator's band edges, were calculated once beforehand, and aren't among this design's timed runs.", "check_against_measurements": {"summary": "The work of adhesion was compared with published wetting, mostly read at second hand (Harding 1970, Ogino 1973, Li 1992, Gladkikh 2015, and others). Nearly all is of liquid drops, whose works were divided by 0.78, the median ratio of the liquids' measured tensions to the calculated surface energies. On 46 pairs, changes were 0.73 J/m² off, against 0.84 for predicting none, but changes of substrate alone were no better than predicting none, and Fe, Co and Ni on silica came out about 1 J/m² too low. So the least change is supported only for a change of metal. A single contact angle, fitted to all pairs, does better, at 0.60. Pairs that reacted in the laboratory were left out, though some are allowed here, such as Ti on MgO. The angle was not scored, and the height and the barrier are unchecked. Three pairs that were found later, on Y₂O₃ and BaTiO₃, were missed by 0.4 to 0.6 J/m², and leave those figures nearly as they are. Only 16 of the listed crystals were compared, so the rest are unchecked, as are films of Sb, Bi and compounds.", "properties": {"work of adhesion": {"bar": "missed, with an error in a change of 0.73 J/m² where at most 0.45 was allowed, and 73% of signs right where 80% were needed", "least_change_taken_as_resolved": "0.8 J/m²"}}, "failed": {"a work of adhesion's change between two substrates": "an error in a change of 0.68 J/m², against a bar of 0.45 and 0.60 for predicting no change"}}, "known_limit": "The work to part is the strained film's, while the metal's surface energy is the unstrained one. The contact angle, the cap on the work of adhesion and any interface energy therefore mix the two, and may be biased where the strain changes the film's area by over 5%, as it does in this cell. The size of that bias wasn't calculated.", "warnings": ["This method makes chromium far too magnetic, with 2.4 to 2.8 μB inside test films and a lattice constant of 2.945 Å in our DFT code, and 2.7 μB and 2.950 Å for the crystal in VASP, against a measured 0.62 μB and 2.884 Å (as quoted by Harris-Lee et al. 2021, arXiv:2103.02532). Held nonmagnetic, in cells of other strains, its surface energy was a quarter higher, and its work to part about 0.1 J/m² higher on three oxides and 1.0 higher on one nitride. So its values needn't be real chromium's.", "The pair was screened for reactions by a potential with no spin, which can miss this metal's."], "work_of_adhesion_J_per_m2": 1.59, "work_to_part_J_per_m2": 1.59, "work_to_part_before_sides_relax_J_per_m2": 2.27, "work_to_part_by_PET_MAD_J_per_m2": 1.18, "given_back_as_sides_relax_J_per_m2": {"film": 0.31, "ceramic": 0.37}, "contact_angle_degrees": 120, "metal_surface_energy_J_per_m2": 3.13, "ceramic_surface_energy_mean_of_both_faces_J_per_m2": 1.63, "first_layer_above_highest_ceramic_atom_angstrom": 1.91, "first_layer_to_nearest_ceramic_atom": {"Cr–O": {"least_angstrom": 2.08, "mean_angstrom": 2.52, "film_atoms": 12, "film_atoms_near_the_least": 8, "near_means_within_angstrom": 0.35}, "Cr–Th": {"least_angstrom": 2.77, "mean_angstrom": 3.14, "film_atoms": 12, "film_atoms_near_the_least": 6, "near_means_within_angstrom": 0.35}}, "in_the_top_angstrom_of_a_cell_of_the_bare_face": "2 O and 1 Th", "area_angstrom2": 66.2, "film_principal_strains": [-0.0515, -0.0515], "angle_as_laid_between_film_shortest_in_plane_bond_and_face_shortest_repeat_degrees": 35.3, "k_mesh": [4, 3, 1], "electron_barrier_with_HSE06_edges_eV": 1.84, "ceramic_HSE06_gap_on_its_mesh_eV": 6.26, "barrier_range_over_the_middle_atoms_eV": 0.64, "barrier_definition": "The bulk's HSE06 conduction edge, lined up on the electrostatic potential at the slab's middle atoms, less the slab's r²SCAN+rVV10 Fermi level. The range is the span of those atoms' line-ups. That span is between single sites of a thin, relaxed slab, and isn't the mean's error. In 173 test designs the innermost atoms alone moved the mean by at most about 0.25 eV.", "bulk_HSE06_and_r2SCAN_edges_seconds_on_16_CPUs": 8, "structure_relaxed_by_PET_MAD": {"cell_angstrom": [[3.951, 5.587, 0.0], [-7.901, 5.587, 0.0], [0.0, 0.0, 27.26]], "elements": ["O", "O", "O", "Th", "Th", "Th", "O", "O", "O", "O", "O", "O", "Th", "Th", "Th", "O", "O", "O", "O", "O", "O", "Th", "Th", "Th", "O", "O", "O", "O", "O", "O", "Th", "Th", "Th", "O", "O", "O", "O", "O", "O", "Th", "Th", "Th", "O", "O", "O", "Cr", "Cr", "Cr", "Cr", "Cr", "Cr", "Cr", "Cr", "Cr", "Cr", "Cr", "Cr", "Cr", "Cr", "Cr", "Cr", "Cr", "Cr", "Cr", "Cr", "Cr", "Cr", "Cr", "Cr", "Cr", "Cr", "Cr", "Cr", "Cr", "Cr", "Cr", "Cr", "Cr", "Cr", "Cr", "Cr", "Cr", "Cr", "Cr", "Cr", "Cr", "Cr", "Cr", "Cr", "Cr", "Cr", "Cr", "Cr"], "positions_angstrom": [[-5.926, 4.272, 5.5], [1.975, 4.272, 5.5], [-1.975, 4.272, 5.5], [-3.95, 5.588, 5.588], [-7.9, 5.588, 5.588], [0.001, 5.588, 5.588], [-1.975, 6.902, 5.5], [-5.926, 6.902, 5.5], [1.975, 6.902, 5.5], [-3.95, 6.968, 7.403], [0.0, 1.381, 7.403], [0.0, 6.968, 7.403], [-1.975, 8.381, 7.338], [-5.925, 8.381, 7.338], [-1.975, 2.794, 7.338], [-3.95, 9.793, 7.403], [0.0, 4.206, 7.403], [-3.95, 4.206, 7.403], [-5.926, 4.19, 9.384], [1.975, 4.19, 9.384], [-1.975, 4.19, 9.384], [-3.95, 5.587, 9.384], [0.0, 0.0, 9.384], [-0.0, 5.587, 9.384], [-1.975, 6.984, 9.384], [-5.926, 6.984, 9.384], [-1.975, 1.397, 9.384], [-4.026, 7.047, 11.335], [0.07, 1.403, 11.394], [0.007, 6.998, 11.351], [-1.974, 8.381, 11.377], [-5.95, 8.444, 11.405], [-1.952, 2.734, 11.412], [-3.958, 9.763, 11.349], [-0.07, 4.185, 11.392], [-3.879, 4.131, 11.333], [-5.836, 4.199, 13.342], [1.922, 4.242, 13.375], [-1.989, 4.223, 13.786], [-3.95, 5.588, 13.159], [-7.874, 5.526, 13.28], [-0.031, 5.646, 13.281], [-2.058, 6.962, 13.335], [-5.915, 6.935, 13.809], [2.035, 6.912, 13.367], [0.301, 8.142, 15.776], [-3.695, 10.919, 15.913], [-2.252, 7.168, 15.407], [-4.992, 14.65, 15.522], [-6.172, 9.922, 15.474], [-1.08, 11.843, 15.692], [1.078, 10.475, 15.692], [-2.915, 13.262, 15.538], [-1.706, 9.574, 15.396], [-0.246, 5.795, 15.914], [-5.687, 12.404, 15.479], [-4.247, 8.585, 15.769], [-0.336, 10.009, 17.643], [-4.29, 12.837, 17.637], [-2.946, 9.005, 17.624], [2.287, 10.922, 17.634], [-6.883, 11.838, 17.67], [-1.666, 13.731, 17.624], [1.665, 8.582, 17.625], [-2.287, 11.388, 17.635], [-1.004, 7.72, 17.621], [-3.612, 15.062, 17.647], [-4.967, 10.476, 17.669], [0.336, 12.305, 17.642], [0.326, 8.128, 19.677], [-3.624, 10.922, 19.677], [-2.308, 7.197, 19.677], [-4.941, 14.646, 19.677], [-6.258, 9.99, 19.677], [-0.991, 11.853, 19.677], [0.985, 10.456, 19.678], [-2.966, 13.249, 19.678], [-1.649, 9.525, 19.678], [-0.332, 5.8, 19.678], [-5.6, 12.318, 19.678], [-4.283, 8.594, 19.678], [-0.332, 9.99, 21.76], [-4.283, 12.784, 21.76], [-2.966, 9.059, 21.76], [2.301, 10.922, 21.76], [-6.916, 11.853, 21.76], [-1.649, 13.715, 21.76], [1.643, 8.594, 21.76], [-2.308, 11.387, 21.76], [-0.991, 7.662, 21.76], [-3.624, 15.112, 21.76], [-4.941, 10.456, 21.76], [0.326, 12.318, 21.76]]}, "structure_relaxed_by_DFT": {"cell_angstrom": [[3.951, 5.587, 0.0], [-7.901, 5.587, 0.0], [0.0, 0.0, 27.26]], "elements": ["O", "O", "O", "Th", "Th", "Th", "O", "O", "O", "O", "O", "O", "Th", "Th", "Th", "O", "O", "O", "O", "O", "O", "Th", "Th", "Th", "O", "O", "O", "O", "O", "O", "Th", "Th", "Th", "O", "O", "O", "O", "O", "O", "Th", "Th", "Th", "O", "O", "O", "Cr", "Cr", "Cr", "Cr", "Cr", "Cr", "Cr", "Cr", "Cr", "Cr", "Cr", "Cr", "Cr", "Cr", "Cr", "Cr", "Cr", "Cr", "Cr", "Cr", "Cr", "Cr", "Cr", "Cr", "Cr", "Cr", "Cr", "Cr", "Cr", "Cr", "Cr", "Cr", "Cr", "Cr", "Cr", "Cr", "Cr", "Cr", "Cr", "Cr", "Cr", "Cr", "Cr", "Cr", "Cr", "Cr", "Cr", "Cr"], "positions_angstrom": [[-5.926, 4.272, 5.5], [1.975, 4.272, 5.5], [-1.975, 4.272, 5.5], [-3.95, 5.588, 5.588], [-7.9, 5.588, 5.588], [0.001, 5.588, 5.588], [-1.975, 6.902, 5.5], [-5.926, 6.902, 5.5], [1.975, 6.902, 5.5], [-3.95, 6.968, 7.403], [0.0, 1.381, 7.403], [0.0, 6.968, 7.403], [-1.975, 8.381, 7.338], [-5.925, 8.381, 7.338], [-1.975, 2.794, 7.338], [-3.95, 9.793, 7.403], [0.0, 4.206, 7.403], [-3.95, 4.206, 7.403], [-5.926, 4.19, 9.384], [1.975, 4.19, 9.384], [-1.975, 4.19, 9.384], [-3.95, 5.587, 9.384], [0.0, 0.0, 9.384], [0.0, 5.587, 9.384], [-1.975, 6.984, 9.384], [-5.926, 6.984, 9.384], [-1.975, 1.397, 9.384], [-4.021, 7.014, 11.335], [0.053, 1.4, 11.374], [0.014, 7.01, 11.331], [-1.976, 8.379, 11.369], [-5.949, 8.419, 11.409], [-1.952, 2.754, 11.413], [-3.965, 9.749, 11.33], [-0.052, 4.185, 11.372], [-3.882, 4.158, 11.334], [-5.869, 4.202, 13.28], [1.928, 4.224, 13.341], [-1.963, 4.219, 13.72], [-3.95, 5.585, 13.148], [-7.891, 5.514, 13.237], [-0.012, 5.656, 13.237], [-2.033, 6.966, 13.281], [-5.936, 6.945, 13.734], [2.023, 6.942, 13.342], [0.27, 8.142, 15.793], [-3.647, 10.938, 15.985], [-2.265, 7.18, 15.34], [-4.964, 14.654, 15.509], [-6.208, 9.989, 15.507], [-1.027, 11.87, 15.74], [1.023, 10.461, 15.738], [-2.94, 13.267, 15.514], [-1.688, 9.567, 15.333], [-0.306, 5.806, 15.985], [-5.646, 12.344, 15.511], [-4.224, 8.604, 15.792], [-0.342, 10.018, 17.82], [-4.298, 12.839, 17.822], [-2.944, 9.036, 17.836], [2.293, 10.926, 17.864], [-6.895, 11.851, 17.856], [-1.653, 13.734, 17.814], [1.649, 8.598, 17.814], [-2.297, 11.405, 17.865], [-1.009, 7.709, 17.836], [-3.607, 15.08, 17.822], [-4.96, 10.481, 17.856], [0.338, 12.314, 17.82], [0.327, 8.14, 19.966], [-3.623, 10.933, 19.966], [-2.306, 7.208, 19.966], [-4.94, 14.658, 19.966], [-6.257, 10.002, 19.966], [-0.99, 11.864, 19.966], [0.986, 10.467, 19.966], [-2.965, 13.261, 19.966], [-1.648, 9.536, 19.966], [-0.331, 5.812, 19.966], [-5.598, 12.33, 19.966], [-4.282, 8.605, 19.966], [-0.331, 10.002, 22.048], [-4.282, 12.795, 22.048], [-2.965, 9.071, 22.048], [2.302, 10.933, 22.048], [-6.915, 11.864, 22.048], [-1.648, 13.726, 22.048], [1.644, 8.605, 22.048], [-2.306, 11.399, 22.048], [-0.99, 7.674, 22.048], [-3.623, 15.123, 22.048], [-4.94, 10.467, 22.048], [0.327, 12.33, 22.048]]}, "notes_on_the_results": {"warnings": ["The ceramic's top, from which the height is taken, is at its highest O, and 0.46 Å above the bare face's. Of the atoms in its outer 1 Å, 2 of 6 O have risen by 0.44 to 0.46 Å. The rest have kept their heights within 0.1 Å."]}, "run_times": ["search of a film's placings with PET-MAD (93 atoms): 158 s on 16 vCPUs (AMD EPYC).", "r²SCAN+rVV10 relaxation of a slab in our DFT code, 6 runs (45 to 93 atoms): 22 to 959 s each on 16 vCPUs (AMD EPYC).", "r²SCAN+rVV10 levels of a slab in our DFT code (93 atoms): 179 s on 16 vCPUs (AMD EPYC)."]}